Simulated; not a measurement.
{"formula": "Cs3Rb4AgF8", "space_group": "C2/m", "property": "electric field gradients and quadrupole couplings", "method": {"name": "r²SCAN", "program": "dft", "known_error": "In our tests on 74 crystals, 83 quadrupole couplings of various elements lay typically 10% from the measured ones, and within 25% four times in five, though small ones can be far off."}, "notes": ["The gradients are for atoms at rest. Vzz is the tensor's principal value of largest size. A coupling is the size of eQVzz/h, for the isotope's tabulated quadrupole moment Q (Stone, IAEA, INDC(NDS)-0833, 2021). A site's number counts its element's sites in the structure's order.", "The remaining notes are on the crystal's structure and ground state.", "r²SCAN puts Cu's and Ag's filled d levels too high, so such a compound's gap is typically 1 to 2 eV too narrow, and can close."], "caution": "Some of these results are doubtful; see the notes after them.", "values": {"sites": {"Cs1": {"Vzz_1e21_V_per_m2": -11.2, "asymmetry": 0.79, "isotope": "133Cs", "quadrupole_coupling_size_MHz": 0.93, "highest_NQR_line_MHz": 0.186}, "Cs2": {"Vzz_1e21_V_per_m2": 5.94, "asymmetry": 0.32, "isotope": "133Cs", "quadrupole_coupling_size_MHz": 0.493, "highest_NQR_line_MHz": 0.104}, "Rb1": {"Vzz_1e21_V_per_m2": -10.9, "asymmetry": 0.13, "Vzz_axis": "towards a neighbouring F", "isotope": "87Rb", "quadrupole_coupling_size_MHz": 35.0, "highest_NQR_line_MHz": 17.6}, "Rb2": {"Vzz_1e21_V_per_m2": -5.97, "asymmetry": 0.61, "Vzz_axis": "at 39° to its shortest bond (to F)", "isotope": "87Rb", "quadrupole_coupling_size_MHz": 19.3, "highest_NQR_line_MHz": 10.2}, "Rb3": {"Vzz_1e21_V_per_m2": -3.4, "asymmetry": 0.94, "Vzz_axis": "at 46° to its shortest bond (to F)", "isotope": "87Rb", "quadrupole_coupling_size_MHz": 11.0, "highest_NQR_line_MHz": 6.24}, "Ag": {"Vzz_1e21_V_per_m2": 11.9, "asymmetry": 0.1}, "F1": {"Vzz_1e21_V_per_m2": 1.13, "asymmetry": 0.01}, "F2": {"Vzz_1e21_V_per_m2": 0.64, "asymmetry": 0.18}, "F3": {"Vzz_1e21_V_per_m2": 4.86, "asymmetry": 0.17}}}, "structure": {"cell": {"a": 14.077, "b": 8.024, "c": 7.965, "beta": 123.91}, "sites": [["Cs", "2a", 0, 0, 0], ["Cs", "4e", 0.25, 0.25, 0], ["Rb", "2c", 0, 0, 0.5], ["Rb", "2d", 0, 0.5, 0.5], ["Rb", "4f", 0.25, 0.25, 0.5], ["Ag", "2b", 0, 0.5, 0], ["F", "4i", 0.2269, 0, 0.7145], ["F", "4i", 0.2565, 0, 0.269], ["F", "8j", 0.0055, 0.2848, 0.2312]], "relaxed_in": "r²SCAN", "starting_structure": "a calculated one from the Alexandria database"}, "ground_state": {"method": "r²SCAN", "program": "dft", "energy_above_hull_meV_per_atom": 53, "magnetic_order": "none"}, "notes_on_the_results": {"notes": ["Where the asymmetry is near 1, Vzz's sign and axis say little."]}, "run_times": {"this_property": ["r²SCAN single point with electric field gradients (16 atoms, 120 k-points): 12 s on 16 vCPUs (Intel Xeon)."]}}